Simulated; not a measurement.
{"property": "binding of a point defect to a dislocation", "host": "SiC", "host_structure": "zinc-blende", "dislocation": "Lomer edge dislocation", "burgers_vector": "1/2⟨110⟩, 3.08 Å long", "line": "⟨110⟩", "glide_plane": "{001}", "core": "Si core", "form": "5/7 ring (rings as seen along the line)", "defect": "B in place of C", "series": ["Substitutes for C, and its vacancy, at the Lomer edge dislocation (Si core) in 3C-SiC, by defect", "B in place of C at the dislocations of 3C-SiC, by dislocation"], "definition": "The defect's energy in the perfect crystal less that at its best place found at the core, each over the same cell without it, so that a positive value means attraction. The defect is defined by the atoms added and removed, and may take any shape. The main value has the Fermi level at the middle of each method's own gap, and on each side the charge that HSE06 makes stable there, among those found. The cores' own bands keep their filling.", "cell": "A periodic cell of 560 atoms, 12.3 Å long along the line, has two straight dislocations of opposite sign. Each lies 15 Å from the nearest other, and the cell was strained to cancel its mean stress, except along the line. The two cores are chemically unlike. One dislocation takes the defect.", "method": "Plane-wave PAW DFT in our DFT code, at 0 K, with no vibrations or spin–orbit coupling. Every run has a cutoff of 330 eV (the middle of its fade, and below the program's default for many elements) and Gaussian smearing of 0.01 eV. r²SCAN relaxed the structures, at its own lattice. The values in HSE06 and a dielectric-dependent r²SCAN hybrid (15.3% exact exchange, which is 1/ε∞ in r²SCAN) are single points on those. Each supercell's energy follows our DFT code's search for lower electronic states, magnetic ones included. The reference is a perfect supercell of 576 atoms with the same length along the line. Forces are under 0.02 eV/Å, at the k-point (¼, ¼, ¼). Charged cells have Kumagai and Oba's correction, with r²SCAN's static permittivity (a mean of 9.8), and the two cells are aligned by the potential at the atoms farthest from the cores. A charge counts only where our own test finds its carriers bound to the defect, and not spread through the cell or along a core. A carrier that only a hybrid's own relaxation would trap is missed.", "search": "At the core the learned potential PET-MAD made 54 relaxations, from unlike sites and from random leaps. At each charge of the main search another learned potential relaxed 32 starts. DFT relaxed 13 structures: the lowest of those and some sites picked for their strain or bonding, and at other charges its own lowest and some with a bond opened. The perfect crystal was searched likewise, with 6 in DFT.", "known_errors": "This kind of calculation missed its small check against measurements. In Si, r²SCAN binds neutral O 44% and neutral B 90% more strongly than measured, and neutral Au 53% more weakly, though measurements average over sites. A weaker check of sites, mostly against images of nitride alloys, passed with 9 of 10: in eight cases in GaN, AlN and diamond (four from one experiment) r²SCAN puts the solute on the observed side of the core, as its size alone would, and in GaN it picks the dislocation that gathers more Al, but not the one that gathers more Mg. Binding energies in other hosts, and the charge levels, are unchecked. In 15 repeats, a cell with 1.8 times the atoms changed r²SCAN's binding by 0.025 eV (3%) on average, and by up to 0.08 eV (20%) for a charged dopant in GaAs. In 5, a longer line changed it by 0.016 eV (1%) on average. In 29 random cases, two searches from different seeds, one twice as wide and neither with exchanges of atoms, gave main values within 0.05 eV in 25. For a vacancy and an interstitial in SiC they differed by 0.6 and 0.7 eV (19 and 66%). In 6 cases the energy at some charge differed by over 0.1 eV, so the other charges and the levels are less sure. On 67 bindings in 14 semiconductors, r²SCAN in VASP differed by 0.024 eV (2%) on average, and at most by 0.18 eV (43%), for Cu in InP. That leaves out five in which VASP ended in another spin state, and those in which it gave no value. In 58 tests of r²SCAN, PBEsol and RPBE on small cells, these settings gave forces within 0.5% of those at 600 eV with the default cores.", "doubts": ["Some of these results are doubtful; see the notes after them."], "charge": {"at_the_core": -1, "in_the_perfect_crystal": -1}, "binding_energy_eV": {"r²SCAN": 1.63, "HSE06": 1.67, "dielectric-dependent r²SCAN hybrid": 1.68}, "agreement": "All find attraction. They span 0.05 eV, or 3% of their mean size.", "by_charge": {"+3": {"r²SCAN at the core": "leaves holes in a band", "r²SCAN in the perfect crystal": "leaves holes in a band"}, "+1": {"r²SCAN at the core": "4 Si at 2.18–2.21 Å, 0.0 μB", "r²SCAN in the perfect crystal": "4 Si at 1.92–1.98 Å, 2.0 μB", "binding_eV": {"r²SCAN": 2.06, "HSE06": 2.32}}, "0": {"r²SCAN at the core": "4 Si at 2.10–2.17 Å, 1.0 μB", "r²SCAN in the perfect crystal": "4 Si at 1.92–1.99 Å, 1.0 μB", "binding_eV": {"r²SCAN": 1.95, "HSE06": 2.02}}, "−1": {"r²SCAN at the core": "4 Si at 1.99–2.15 Å, 0.0 μB", "r²SCAN in the perfect crystal": "4 Si at 1.91 Å, 0.0 μB", "binding_eV": {"r²SCAN": 1.63, "HSE06": 1.67}}}, "charge_levels": {"about": "Transitions between the charges that count, in eV above the perfect crystal's valence edge, so with no shallow, hydrogen-like ones. HSE06 has only the charges that r²SCAN makes stable in or near its gap, at the core or in the crystal. The core's are given only within the window in which the clean core stays neutral, as judged by the clean array's bands and by opening a bond to trap two carriers.", "r²SCAN": {"crystal's_gap": 1.72, "in_the_perfect_crystal": {"+1/0": 0.03, "0/−1": 0.42}, "window": [0.34, 1.66], "at_the_core": {"0/−1": 0.75}, "binding_eV_with_the_Fermi_level_at_the_window's_ends": [1.95, 1.63]}, "HSE06": {"crystal's_gap": 2.23, "in_the_perfect_crystal": {"+1/0": 0.13, "0/−1": 0.67}, "window": [0.34, 2.18], "at_the_core": {"+1/0": 0.42, "0/−1": 1.02}, "binding_eV_with_the_Fermi_level_at_the_window's_ends": [2.1, 1.67]}}, "by_place": {"about": "r²SCAN's binding at each unlike place that it relaxed, with the charge −1 there and in the perfect crystal. ", "columns": ["x from the core's middle (Å)", "y", "the clean site's volume (% over the crystal's)", "nearest atoms", "binding (eV)"], "rows": [[0.0, 1.2, 32.7, "4 Si at 1.99–2.15 Å", 1.63], [-1.6, 3.6, 11.6, "4 Si at 1.96–2.01 Å", 0.81], [-2.3, -0.8, 4.3, "4 Si at 1.86–2.02 Å", 0.43], [-7.6, -7.2, 0.0, "4 Si at 1.90–1.92 Å", 0.02, "between the dislocations"], [0.0, -5.4, -8.3, "4 Si at 1.85–1.86 Å", -0.74]]}, "structures_in_r²SCAN": {"about": "Of the main states. Atoms are given in Å from the guest, with z along the line, and at the core y normal to {001}. The crystal's nearest neighbours are 1.89 Å apart. A Löwdin charge depends on its basis, and suits only a comparison of the two places.", "clean_core": {"period_ang": 3.08, "in_6.16_ang_of_line": {"rings_of_3_4_5_or_7_atoms": {"5": 4, "7": 4}, "atoms_without_their_four_usual_neighbours": {"Si bonded to 3 C and 1 Si": 4}}, "shortest_and_longest_bonds_ang": {"Si–C": [1.8, 2.18], "Si–Si": [2.3, 2.3]}, "least_and_greatest_bond_angle_deg": [97, 129]}, "at_the_core": {"ang_from_the_core's_middle": 1.2, "side": "away from the extra half-plane (stretched)", "clean_site's_Voronoi_volume_percent_over_the_crystal's": 32.7, "clean_site's_neighbours": {"Si": 4}, "electron's_potential_energy_at_the_clean_site_over_the_far_atoms'_eV": -0.85, "nearest_atoms": "4 Si at 1.99–2.15 Å", "ang_off_its_site": 0.09, "host_atoms_that_moved_over_0.3_bonds": 0, "Lowdin_charge_e": -0.94, "moment_added_to_the_cell_muB": 0.0, "charge_correction_eV": 0.1, "atoms": ["B 0.00 0.00 0.00", "Si 0.00 1.25 -1.55", "Si 0.00 1.25 1.55", "Si -1.96 -0.90 0.00", "Si 1.96 -0.90 0.00", "C 0.00 0.09 3.11", "C 0.00 0.09 -3.11", "C 1.61 2.48 -1.55", "C 1.61 2.48 1.55", "C -1.61 2.48 -1.55", "C -1.61 2.48 1.55"]}, "in_the_perfect_crystal": {"nearest_atoms": "4 Si at 1.91 Å", "ang_off_its_site": 0.0, "host_atoms_that_moved_over_0.3_bonds": 0, "Lowdin_charge_e": -1.14, "moment_added_to_the_cell_muB": 0.0, "charge_correction_eV": 0.1, "atoms": ["B 0.00 0.00 0.00", "Si -0.90 0.64 1.56", "Si -0.90 0.64 -1.56", "Si 0.00 -1.91 0.00", "Si 1.80 0.64 0.00", "C 0.00 0.00 3.11", "C 0.00 0.00 -3.11", "C -1.80 -2.54 0.00", "C 0.90 -2.54 1.55", "C 2.70 0.00 1.55", "C 0.90 -2.54 -1.55", "C 2.70 0.00 -1.55", "C -2.70 0.00 1.56", "C 1.80 2.54 0.00", "C -0.90 2.54 1.56", "C -0.90 2.54 -1.56", "C -2.70 0.00 -1.56"]}}, "notes_on_the_results": {"doubts": ["So whatever happens over about 5 Å from a core may owe more to the cell than to a lone dislocation."]}, "run_times": ["r²SCAN relaxation of the host alone in the dipole's cell, with a search for lower electronic states, in our DFT code (560 atoms): 261 s on 16 vCPUs (AMD EPYC).", "a search of a defect's sites and shapes, with the learned potential PET-MAD, 2 runs (560 to 576 atoms): 190 to 261 s each on 16 vCPUs (Intel Xeon).", "r²SCAN relaxation of the defect in the dipole's cell, with a search for lower electronic states, in our DFT code, 13 runs (560 atoms): 17 to 34 s each on one H100.", "relaxations with a learned potential, and not DFT, 8 runs (560 to 576 atoms): 6 to 11 s each on one shared H100.", "HSE06 single point of the defect in the dipole's cell, with a search for lower electronic states, in our DFT code, 3 runs (560 atoms): 29 to 31 s each on one H100.", "HSE06 single point of the host alone in the dipole's cell, with a search for lower electronic states, in our DFT code (560 atoms): 32 s on one H100.", "r²SCAN relaxation of carriers that the clean core traps, in the dipole's cell, with a search for lower electronic states, in our DFT code, 2 runs (560 atoms): 277 to 365 s each on 16 vCPUs (AMD EPYC).", "dielectric-dependent r²SCAN hybrid single point of the defect in the dipole's cell, with a search for lower electronic states, in our DFT code (560 atoms): 38 s on one H100.", "dielectric-dependent r²SCAN hybrid single point of the host alone in the dipole's cell, with a search for lower electronic states, in our DFT code (560 atoms): 39 s on one H200.", "r²SCAN relaxation of the host alone in the perfect supercell, with a search for lower electronic states, in our DFT code (576 atoms): 245 s on 16 vCPUs (AMD EPYC).", "r²SCAN relaxation of the defect in the perfect supercell, with a search for lower electronic states, in our DFT code, 6 runs (576 atoms): 17 to 122 s each on one H100.", "HSE06 single point of the defect in the perfect supercell, with a search for lower electronic states, in our DFT code, 3 runs (576 atoms): 30 to 36 s each on one H100.", "HSE06 single point of the host alone in the perfect supercell, with a search for lower electronic states, in our DFT code (576 atoms): 29 s on one H200.", "dielectric-dependent r²SCAN hybrid single point of the defect in the perfect supercell, with a search for lower electronic states, in our DFT code (576 atoms): 38 s on one H100.", "dielectric-dependent r²SCAN hybrid single point of the host alone in the perfect supercell, with a search for lower electronic states, in our DFT code (576 atoms): 36 s on one H200."]}